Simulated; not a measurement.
{"formula": "CaCo2Ga3", "space_group": "P6/mmm", "property": "magnetic ground state among collinear orders", "method": {"name": "r²SCAN", "program": "dft", "known_error": "On metals of V to Ni other than oxides and halides in our tests, it told rightly whether a magnet has a net moment or is an antiferromagnet in 82 of 96, made strong magnets' net moments 14% too large on average, and gave moments to 13 of 22 that have no magnetic order. Its competing phases and elements may have used any of our builds. Put on one zero, their energies agreed within 0.13 meV per atom in nine of ten, but about one magnetic run in fifty ended in another state."}, "notes": ["The moments are spins alone, and a site's is that within a sphere whose radius is about 0.4 of its atom's shortest bond.", "r²SCAN puts the magnetic metals Cr, Fe and Co too low in energy beside many of their compounds, so one that has been made can seem unstable, most of all where that element is among its competing phases.", "Plain r²SCAN's moments in the antiferromagnetic metals that we tested were about right where the measured ones are large, but 1 to 2 μB too high where those are about 2 μB or less. Plain r²SCAN also gives moments, small or large, to many metals that have no magnetic order."], "caution": "Some of these results are doubtful; see the notes after them.", "structure": {"cell": {"a": 5.341, "c": 3.871}, "sites": [["Ca", "1a", 0, 0, 0], ["Co", "2c", "1/3", "2/3", 0], ["Ga", "3g", 0.5, 0, 0.5]], "relaxed_in": "r²SCAN", "starting_structure": "a calculated one from the Alexandria database"}, "values": {"magnetic_order": "antiferromagnetic", "kind_of_order_is_decided_in_this_method": true, "net_moment_μB_per_formula_unit": 0.0, "site_moments_μB": {"Co": [1.38, -1.38]}, "list_of_orders": [{"order": "the ground state's order (spins opposed in all of the Co–Co pairs at 3.07 Å and all at 3.89 Å)", "energy_meV_per_magnetic_atom": -56}, {"order": "spins opposed in 2/3 of the Co–Co pairs at 3.07 Å and all at 3.89 Å", "energy_meV_per_magnetic_atom": -12.1}, {"order": "spins opposed in 1/3 of the Co–Co pairs at 3.07 Å and all at 3.89 Å", "energy_meV_per_magnetic_atom": -0.5}, {"order": "parallel spins", "energy_meV_per_magnetic_atom": 0}]}, "ground_state": {"method": "r²SCAN", "program": "dft", "energy_above_hull_meV_per_atom": 107}, "notes_on_the_results": {"notes": ["By their coarse meshes of k-points, the list's energies can be several meV off.", "Another structure of this formula, one from the Materials Project in space group Cmcm, lies 82 meV per atom below the crystal.", "Spins are opposed in all of the Co–Co pairs at 3.08 Å and in all at 3.87 Å.", "This is the lowest state found from nine collinear starts. The list's distances and energies, per Co, are from rougher runs with fewer k-points, on the structure relaxed from parallel spins. With the two compared states relaxed and with the full k-points, this state lies 60 meV per Co below parallel spins. The list leaves out further states, from +23 up."]}}